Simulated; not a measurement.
{"material": "amorphous SiO₂/largely crystalline HfO₂ with an oxide layer of Ce", "family": "dipole layers between amorphous silica and largely crystalline hafnia", "design": {"dopant": "Ce", "codopant": null, "share": 50}, "added_cations_1e14_per_cm2": {"Ce": 7.26}, "method": "Learned potentials made this structure. NEP89 quenched the two films, and PET-MAD relaxed them, and then, with every mass set to 25 u, melted the middle of the stack at 5000 K, held it at 3200 K for 4.5 ps, cooled it to 1400 K in 9 ps and then to 100 K, and relaxed it. r²SCAN at 500 eV (PAW, Γ point, dipole correction) then relaxed it for up to 12 steps, towards 0.12 eV/Å. Atoms tagged 0 stayed where the potentials put them, and those tagged 2 moved as one body. The undoped stacks' and crystalline oxides' values were calculated beforehand in the DFT code, with the same PAW files. A threshold shift is the vacuum step of a blank, which is the same stack with a layer of HfO₂, less this stack's.", "check_against_measurements": "This method missed its check: for six elements, differences between mean shifts were 0.32 V off, where 0.25 was allowed and predicting no change gives 0.44. That supports a large change's direction, and not its size. The other quantities are unchecked. No measured shift was compared for Ce.", "limits": "There is no silicon channel, gate metal or fixed charge, and the layer was put at the interface by hand. The potentials have no explicit long-range electrostatics. PET-MAD's energies favour large dipoles more than r²SCAN's do, so it probably exaggerates differences between layers. The slab's free faces can set its gap. The melt's height is fixed by an assumed volume for each oxide, which the added thickness mostly repeats.", "note": "This is one small glass. Its step scatters from glass to glass by 0.6 to 1.2 V, depending on the layer, so only the mean of many is a prediction. A state's shares are as the DFT code divides it among the atoms, and another division would give other shares.", "zero_of_the_shifts": "The blank only adds HfO₂ to HfO₂, which should shift nothing, yet its vacuum step lies 0.26 ± 0.05 V from that of the stack with no layer, for an unknown cause. So the zero of these shifts is unsure by about that much, and those from the blank were mostly more negative than the measured ones.", "threshold_shift_of_all_cells_V": {"mean": -0.481, "standard_error": 0.057, "cells": 124, "mean_from_the_stack_with_no_layer": -0.22}, "r2SCAN": {"vacuum_step_hafnia_less_silica_eV": -0.617, "slab_gap_eV": 1.372, "highest_filled_state_shares": {"Si": 0.0, "O": 0.95, "Hf": 0.04, "Ce": 0.0}, "lowest_empty_state_shares": {"Si": 0.0, "O": 0.04, "Hf": 0.0, "Ce": 0.96}, "threshold_shift_V": -1.475, "largest_force_left_eV_per_angstrom": 0.113, "dopants": {"Ce": {"effective_coordination_number": 5.29, "oxygen_bond_angstrom": 2.256, "share_of_its_oxygens_on_Si": 0.29, "share_of_its_oxygens_on_Hf": 0.5}}, "Si_O_Si_bridges": 44, "oxygens_on_one_Si": 8, "O_O_bonds": 0}, "structure_from_the_learned_potentials": {"cell_angstrom": [10.5, 10.5, 29.0], "elements": "Si O Si Si Si O O O O Si O O Si O O O O O Si O O Si O O Si Si O Si O Si O O O O Si O O Si O Si O O O Si Si O Si Si Si O Si O O O Si O O O O O O O O Si O O O O O Si O O O Hf Hf Hf Hf Hf Hf O Hf O Hf O O O O O Hf Hf O O O O Hf O O O Hf O O O O O Hf O O O O Hf Hf Hf Hf O O O O O O O O Hf O Hf O O O Hf O O O O Hf O O O O Hf O Hf O O Hf O O O O Ce O O Ce Ce O Ce Ce O O O Ce O O O O O Ce O O Ce", "tags": "111101100011101111100011001001100010010001111001001111000110010000110111121221211111212122211222211112121211212212112211112112211122112222221222111111111111111111111111", "positions_angstrom": [[8.259, 8.988, 11.773], [9.028, 10.409, 11.807], [9.013, 7.328, 14.41], [2.292, 7.306, 9.319], [8.864, 7.868, 6.184], [2.148, 2.168, 12.265], [1.698, 6.022, 10.121], [5.533, 2.681, 6.522], [7.373, 4.471, 5.882], [2.384, 2.802, 8.737], [4.39, 7.955, 11.803], [9.046, 3.996, 10.304], [5.089, 4.822, 11.582], [10.433, 10.126, 8.412], [4.526, 9.846, 10.118], [8.772, 1.277, 9.595], [6.182, 7.932, 9.571], [3.314, 1.694, 9.487], [7.713, 7.509, 9.204], [9.747, 3.645, 5.233], [7.304, 3.575, 8.326], [9.928, 2.061, 5.613], [6.357, 5.606, 12.209], [2.495, 9.442, 13.073], [4.35, 5.27, 8.642], [6.373, 3.944, 7.032], [2.296, 8.494, 10.431], [0.784, 9.171, 7.4], [3.167, 4.187, 8.522], [2.014, 5.63, 11.679], [10.078, 2.221, 11.853], [6.188, 0.344, 5.503], [8.029, 0.079, 7.348], [1.421, 7.861, 8.086], [1.014, 2.922, 11.435], [2.064, 2.247, 7.274], [4.922, 0.519, 7.855], [5.905, 1.85, 11.839], [10.311, 8.581, 6.263], [8.949, 4.845, 6.014], [3.718, 6.763, 8.721], [1.938, 6.997, 12.552], [6.638, 9.226, 11.776], [8.499, 4.534, 8.908], [4.629, 0.784, 9.411], [1.906, 10.106, 6.717], [2.13, 1.106, 6.14], [8.862, 1.384, 11.181], [5.07, 1.144, 6.355], [5.334, 5.141, 7.373], [5.433, 8.707, 10.796], [7.759, 7.175, 15.438], [5.797, 1.513, 10.251], [8.622, 8.236, 10.364], [7.746, 10.481, 5.742], [3.649, 1.097, 5.557], [9.071, 6.394, 5.509], [5.189, 4.934, 9.97], [5.295, 3.305, 12.102], [9.815, 1.931, 7.242], [0.899, 1.515, 5.142], [0.696, 0.361, 14.878], [9.45, 4.824, 7.571], [9.256, 0.728, 8.181], [8.181, 7.773, 7.669], [7.981, 8.925, 5.303], [3.53, 5.118, 11.94], [7.57, 2.039, 11.95], [8.751, 1.072, 5.025], [2.771, 8.314, 11.994], [7.827, 5.936, 9.388], [1.167, 2.945, 9.805], [8.868, 3.806, 20.011], [7.104, 9.164, 23.546], [3.641, 10.239, 19.745], [8.854, 6.58, 22.447], [5.352, 1.329, 22.444], [3.676, 5.034, 19.939], [5.352, 6.578, 22.448], [0.243, 3.085, 14.509], [7.064, 10.308, 19.829], [0.302, 6.319, 18.349], [0.313, 4.214, 16.183], [7.086, 6.454, 18.104], [1.851, 10.459, 23.915], [8.676, 9.166, 19.259], [0.107, 5.172, 21.967], [8.858, 6.31, 20.295], [0.103, 9.167, 23.546], [1.852, 6.579, 22.451], [0.099, 10.421, 21.962], [1.923, 6.343, 20.367], [1.89, 1.064, 20.267], [3.601, 10.416, 21.96], [0.103, 3.915, 23.548], [7.104, 2.442, 22.156], [1.85, 2.765, 23.972], [1.806, 9.075, 20.154], [1.85, 7.639, 18.769], [7.788, 3.666, 14.211], [8.984, 2.571, 16.5], [8.854, 8.016, 23.973], [2.083, 2.915, 16.477], [5.352, 10.457, 23.917], [8.863, 2.379, 18.571], [0.104, 7.697, 22.156], [0.934, 4.471, 12.001], [3.654, 1.196, 18.352], [8.851, 10.458, 23.921], [1.872, 2.37, 18.66], [8.854, 1.329, 22.446], [3.603, 9.165, 23.545], [7.124, 5.183, 19.801], [1.852, 8.019, 23.975], [5.324, 1.064, 20.318], [6.025, 9.377, 16.491], [7.105, 10.415, 21.961], [3.602, 7.691, 22.159], [3.27, 8.919, 18.049], [8.667, 8.306, 13.145], [5.188, 3.293, 16.517], [5.381, 2.471, 18.458], [0.102, 2.449, 22.153], [0.026, 10.16, 19.707], [5.433, 3.821, 19.961], [7.104, 7.692, 22.157], [8.85, 5.207, 23.918], [3.56, 4.704, 16.638], [8.874, 1.036, 20.298], [5.462, 9.151, 19.424], [5.353, 2.765, 23.97], [3.599, 5.164, 21.965], [0.07, 4.974, 19.879], [5.33, 6.3, 20.314], [7.1, 5.166, 21.962], [3.602, 2.442, 22.157], [5.351, 5.206, 23.92], [3.601, 3.913, 23.548], [8.854, 2.766, 23.974], [1.85, 1.331, 22.443], [1.814, 3.815, 20.118], [5.353, 8.016, 23.971], [7.103, 3.913, 23.546], [1.852, 5.208, 23.927], [10.216, 7.919, 15.346], [5.231, 0.852, 12.883], [7.084, 1.216, 18.369], [1.906, 9.05, 15.231], [7.403, 0.424, 14.682], [9.384, 5.938, 13.637], [2.202, 1.867, 14.423], [9.1, 7.475, 17.542], [9.168, 5.344, 16.556], [8.322, 4.616, 12.395], [5.129, 7.801, 17.475], [0.185, 3.661, 18.191], [3.422, 0.378, 15.253], [3.807, 8.292, 15.354], [7.07, 4.768, 16.151], [3.395, 6.205, 18.174], [0.406, 8.865, 17.977], [3.545, 3.7, 18.394], [1.86, 5.425, 15.864], [5.117, 5.892, 16.128], [9.013, 1.596, 14.64], [7.194, 3.784, 18.173], [0.119, 1.148, 18.381], [5.371, 9.959, 14.601]]}, "structure_after_r2SCAN": {"cell_angstrom": [10.5, 10.5, 29.0], "elements": "Si O Si Si Si O O O O Si O O Si O O O O O Si O O Si O O Si Si O Si O Si O O O O Si O O Si O Si O O O Si Si O Si Si Si O Si O O O Si O O O O O O O O Si O O O O O Si O O O Hf Hf Hf Hf Hf Hf O Hf O Hf O O O O O Hf Hf O O O O Hf O O O Hf O O O O O Hf O O O O Hf Hf Hf Hf O O O O O O O O Hf O Hf O O O Hf O O O O Hf O O O O Hf O Hf O O Hf O O O O Ce O O Ce Ce O Ce Ce O O O Ce O O O O O Ce O O Ce", "tags": "111101100011101111100011001001100010010001111001001111000110010000110111121221211111212122211222211112121211212212112211112112211122112222221222111111111111111111111111", "positions_angstrom": [[8.378, 8.988, 11.773], [9.183, 10.395, 11.761], [9.302, 7.235, 14.266], [2.31, 7.326, 9.314], [8.864, 7.868, 6.184], [2.332, 2.143, 11.982], [1.734, 6.067, 10.169], [5.533, 2.681, 6.522], [7.373, 4.471, 5.882], [2.384, 2.802, 8.737], [4.5, 7.91, 11.69], [9.08, 3.902, 10.246], [5.189, 4.991, 11.574], [10.433, 10.126, 8.412], [4.663, 9.919, 10.163], [8.748, 1.259, 9.58], [6.269, 7.96, 9.541], [3.254, 1.637, 9.453], [7.786, 7.491, 9.212], [9.747, 3.645, 5.233], [7.304, 3.575, 8.326], [9.928, 2.061, 5.613], [6.426, 5.866, 12.122], [2.777, 9.554, 12.938], [4.35, 5.27, 8.642], [6.373, 3.944, 7.032], [2.373, 8.545, 10.386], [0.784, 9.171, 7.4], [3.167, 4.187, 8.522], [2.105, 5.662, 11.711], [10.178, 2.19, 11.817], [6.188, 0.344, 5.503], [8.029, 0.079, 7.348], [1.421, 7.861, 8.086], [1.094, 2.946, 11.39], [2.064, 2.247, 7.274], [4.922, 0.519, 7.855], [5.957, 1.964, 11.819], [10.311, 8.581, 6.263], [8.949, 4.845, 6.014], [3.718, 6.763, 8.721], [2.084, 7.067, 12.55], [6.746, 9.254, 11.779], [8.519, 4.508, 8.888], [4.632, 0.834, 9.408], [1.906, 10.106, 6.717], [2.13, 1.106, 6.14], [8.94, 1.377, 11.148], [5.07, 1.144, 6.355], [5.334, 5.141, 7.373], [5.548, 8.729, 10.766], [8.23, 6.997, 15.461], [5.707, 1.714, 10.231], [8.705, 8.208, 10.376], [7.746, 10.481, 5.742], [3.649, 1.097, 5.557], [9.071, 6.394, 5.509], [5.218, 4.967, 9.959], [5.677, 3.53, 12.142], [9.815, 1.931, 7.242], [0.899, 1.515, 5.142], [1.09, 0.044, 14.721], [9.45, 4.824, 7.571], [9.256, 0.728, 8.181], [8.181, 7.773, 7.669], [7.981, 8.925, 5.303], [3.62, 5.122, 11.964], [7.617, 1.958, 11.862], [8.751, 1.072, 5.025], [2.917, 8.359, 11.918], [7.904, 5.916, 9.434], [1.143, 3.007, 9.753], [9.696, 3.294, 19.73], [7.917, 8.656, 23.198], [4.47, 9.724, 19.398], [9.667, 6.072, 22.099], [6.165, 0.82, 22.097], [4.48, 4.531, 19.594], [6.165, 6.07, 22.1], [0.859, 2.715, 14.253], [7.882, 9.814, 19.495], [1.115, 5.827, 18.009], [1.071, 3.832, 15.889], [7.823, 5.935, 17.818], [2.664, 9.951, 23.568], [9.527, 8.684, 18.882], [0.92, 4.663, 21.62], [9.664, 5.823, 19.904], [0.916, 8.659, 23.199], [2.665, 6.07, 22.104], [0.913, 9.913, 21.615], [2.733, 5.83, 20.019], [2.665, 0.545, 19.882], [4.414, 9.908, 21.613], [0.916, 3.407, 23.201], [7.917, 1.933, 21.809], [2.664, 2.257, 23.624], [2.601, 8.555, 19.82], [2.682, 7.124, 18.437], [8.326, 3.429, 13.973], [9.593, 2.222, 16.21], [9.667, 7.508, 23.626], [2.838, 2.527, 16.108], [6.165, 9.949, 23.569], [9.658, 1.902, 18.278], [0.917, 7.189, 21.809], [1.055, 4.468, 12.01], [4.459, 0.705, 18.031], [9.664, 9.949, 23.573], [2.674, 1.892, 18.283], [9.667, 0.821, 22.098], [4.416, 8.656, 23.197], [7.9, 4.685, 19.505], [2.666, 7.51, 23.627], [6.145, 0.547, 19.964], [6.548, 9.128, 16.196], [7.918, 9.906, 21.613], [4.415, 7.183, 21.811], [4.116, 8.404, 17.773], [8.777, 8.355, 13.177], [6.015, 2.841, 16.236], [6.174, 1.972, 18.172], [0.915, 1.941, 21.806], [0.892, 9.712, 19.365], [6.193, 3.299, 19.677], [7.917, 7.183, 21.81], [9.663, 4.699, 23.57], [4.307, 4.237, 16.29], [9.71, 0.526, 19.948], [6.324, 8.644, 19.048], [6.166, 2.257, 23.623], [4.412, 4.656, 21.617], [0.876, 4.472, 19.546], [6.124, 5.791, 19.975], [7.913, 4.657, 21.615], [4.415, 1.934, 21.81], [6.164, 4.698, 23.573], [4.414, 3.405, 23.2], [9.667, 2.258, 23.626], [2.663, 0.822, 22.095], [2.609, 3.297, 19.756], [6.166, 7.508, 23.624], [7.916, 3.405, 23.198], [2.666, 4.7, 23.58], [10.653, 7.687, 15.056], [5.184, 1.062, 12.885], [7.897, 0.723, 18.047], [2.343, 8.761, 15.211], [7.722, 0.353, 14.388], [9.434, 5.941, 13.295], [2.712, 1.39, 13.985], [9.855, 6.997, 17.329], [9.934, 5.006, 16.148], [8.258, 4.58, 12.226], [5.96, 7.33, 17.045], [0.941, 3.181, 17.854], [3.824, 0.038, 15.209], [4.307, 8.035, 14.99], [7.808, 4.285, 15.959], [4.207, 5.714, 17.818], [1.314, 8.391, 17.53], [4.344, 3.206, 18.042], [2.615, 5.027, 15.53], [5.841, 5.429, 15.734], [9.559, 1.251, 14.378], [7.975, 3.282, 17.947], [0.918, 0.666, 17.991], [5.767, 9.812, 14.427]]}, "run_times": ["melt and quench of 2 cells with the learned potential PET-MAD, 64 runs (168 atoms): 2,114 to 5,692 s each on 4 vCPUs (AMD EPYC, Intel Xeon).", "r²SCAN relaxation, 128 runs (168 atoms): 595 to 18,327 s each on 16 vCPUs (AMD EPYC, Intel Xeon).", "HSE06 single point, 4 runs (168 atoms): 548 to 1,435 s each on 16 vCPUs (AMD EPYC, Intel Xeon)."]}